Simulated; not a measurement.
{"material": "amorphous SiO₂/largely crystalline HfO₂ with an oxide layer of 75% W and 25% Ge", "family": "dipole layers between amorphous silica and largely crystalline hafnia", "design": {"dopant": "W", "codopant": "Ge", "share": 25}, "added_cations_1e14_per_cm2": {"Ge": 1.81, "W": 5.44}, "method": "Learned potentials made this structure. NEP89 quenched the two films, and PET-MAD relaxed them, and then, with every mass set to 25 u, melted the middle of the stack at 5000 K, held it at 3200 K for 4.5 ps, cooled it to 1400 K in 9 ps and then to 100 K, and relaxed it. r²SCAN at 500 eV (PAW, Γ point, dipole correction) then relaxed it for up to 12 steps, towards 0.12 eV/Å. Atoms tagged 0 stayed where the potentials put them, and those tagged 2 moved as one body. The undoped stacks' and crystalline oxides' values were calculated beforehand in the DFT code, with the same PAW files. A threshold shift is the vacuum step of a blank, which is the same stack with a layer of HfO₂, less this stack's.", "check_against_measurements": "This method missed its check: for six elements, differences between mean shifts were 0.32 V off, where 0.25 was allowed and predicting no change gives 0.44. That supports a large change's direction, and not its size. The other quantities are unchecked. No measured shift was compared for Ge. No measured shift was compared for W.", "limits": "There is no silicon channel, gate metal or fixed charge, and the layer was put at the interface by hand. The potentials have no explicit long-range electrostatics. PET-MAD's energies favour large dipoles more than r²SCAN's do, so it probably exaggerates differences between layers. The slab's free faces can set its gap. The melt's height is fixed by an assumed volume for each oxide, which the added thickness mostly repeats.", "note": "This is one small glass. Its step scatters from glass to glass by 0.6 to 1.2 V, depending on the layer, so only the mean of many is a prediction. A state's shares are as the DFT code divides it among the atoms, and another division would give other shares.", "zero_of_the_shifts": "The blank only adds HfO₂ to HfO₂, which should shift nothing, yet its vacuum step lies 0.26 ± 0.05 V from that of the stack with no layer, for an unknown cause. So the zero of these shifts is unsure by about that much, and those from the blank were mostly more negative than the measured ones.", "threshold_shift_of_all_cells_V": {"mean": -0.291, "standard_error": 0.09, "cells": 120, "mean_from_the_stack_with_no_layer": -0.028}, "r2SCAN": {"vacuum_step_hafnia_less_silica_eV": -1.504, "slab_gap_eV": 3.207, "highest_filled_state_shares": {"O": 0.95, "Si": 0.0, "Hf": 0.05, "W": 0.0, "Ge": 0.0}, "lowest_empty_state_shares": {"O": 0.37, "Si": 0.0, "Hf": 0.05, "W": 0.56, "Ge": 0.02}, "threshold_shift_V": -0.423, "largest_force_left_eV_per_angstrom": 0.049, "dopants": {"Ge": {"effective_coordination_number": 3.99, "oxygen_bond_angstrom": 1.775, "share_of_its_oxygens_on_Si": 0.25, "share_of_its_oxygens_on_Hf": 0.25}, "W": {"effective_coordination_number": 4.55, "oxygen_bond_angstrom": 1.84, "share_of_its_oxygens_on_Si": 0.11, "share_of_its_oxygens_on_Hf": 0.56}}, "Si_O_Si_bridges": 45, "oxygens_on_one_Si": 6, "O_O_bonds": 0}, "structure_from_the_learned_potentials": {"cell_angstrom": [10.5, 10.5, 30.0], "elements": "O O O O Si O O Si Si Si O O Si O O O O Si Si O O O O O Si Si O Si O O O O O Si Si Si O Si Si Si Si O O O O O O Si O O O O O O O O O O Si Si Si O O Si O O Si O O O Si O O O O O Hf O O Hf O O O O Hf O O O O O O O Hf O Hf O Hf O O Hf O O Hf Hf Hf Hf O Hf Hf O O Hf O O Hf O O O O O O Hf Hf O Hf O O O O O Hf Hf Hf O O Hf O Hf O O Hf O O O O O O O W O O O O Ge O O O O O O O W W W O O O W O W O O Ge O", "tags": "101101000001100010010001011001010111111110001101100101011110111010010001211112222122122111112211122211121112211212122121211121121212222212211222111111111111111111111111111111", "positions_angstrom": [[1.895, 6.294, 10.472], [8.428, 9.501, 7.215], [1.402, 2.474, 9.244], [1.445, 5.614, 13.142], [6.46, 1.243, 5.739], [10.195, 7.377, 12.635], [7.334, 5.438, 5.456], [0.918, 10.482, 6.253], [5.293, 10.36, 7.983], [8.407, 6.592, 5.914], [3.147, 2.494, 5.822], [8.616, 5.23, 12.771], [6.831, 8.202, 10.935], [2.041, 4.934, 5.792], [6.105, 4.55, 7.705], [6.341, 0.931, 7.331], [5.454, 0.199, 9.528], [0.314, 2.493, 8.066], [7.405, 8.448, 7.911], [1.673, 9.663, 10.049], [0.814, 1.424, 6.975], [8.409, 8.034, 5.084], [5.873, 8.886, 7.522], [4.583, 5.337, 9.722], [0.693, 5.272, 6.66], [5.133, 10.208, 12.177], [5.423, 1.291, 11.835], [3.574, 0.929, 5.867], [9.287, 2.164, 8.459], [5.311, 2.815, 9.593], [3.861, 0.274, 7.343], [3.894, 9.782, 11.228], [2.281, 0.068, 5.355], [0.439, 9.428, 9.039], [2.204, 5.326, 11.765], [9.223, 6.348, 11.767], [6.119, 5.886, 14.046], [0.626, 6.482, 9.464], [9.132, 1.401, 9.9], [7.037, 4.903, 13.095], [2.355, 10.187, 11.405], [7.872, 6.982, 7.406], [10.147, 10.115, 5.304], [5.003, 0.852, 5.069], [6.549, 9.495, 11.84], [10.441, 7.934, 9.349], [0.218, 3.897, 7.324], [5.978, 1.531, 10.319], [2.094, 1.279, 11.517], [9.927, 5.966, 5.889], [1.153, 6.205, 7.887], [7.976, 7.296, 11.53], [7.592, 0.254, 5.078], [5.452, 7.357, 10.975], [3.555, 4.084, 7.832], [7.594, 1.521, 10.33], [0.637, 8.638, 14.916], [6.283, 4.899, 11.651], [1.197, 2.436, 10.856], [6.264, 4.364, 6.074], [5.048, 5.812, 11.169], [9.765, 10.434, 9.548], [9.937, 5.747, 10.41], [4.898, 4.13, 8.746], [10.096, 2.137, 11.011], [6.743, 2.852, 5.624], [3.355, 4.049, 6.207], [1.793, 3.811, 11.415], [0.94, 9.397, 7.457], [4.732, 4.597, 5.518], [8.635, 9.6, 5.606], [7.412, 8.592, 9.494], [4.549, 9.521, 23.116], [2.227, 8.503, 17.406], [1.04, 0.283, 18.717], [5.581, 10.092, 20.515], [2.242, 6.272, 20.735], [7.318, 0.774, 24.876], [2.02, 9.519, 22.91], [0.778, 2.521, 24.498], [7.317, 7.777, 24.887], [8.372, 9.608, 15.737], [7.317, 4.27, 24.882], [4.874, 4.275, 24.924], [4.498, 5.848, 15.24], [4.874, 7.769, 24.927], [4.553, 2.523, 23.111], [8.661, 7.877, 21.335], [8.683, 0.622, 21.28], [5.886, 5.18, 20.052], [0.334, 5.94, 20.486], [2.103, 2.995, 18.321], [6.023, 2.522, 24.504], [9.796, 9.52, 23.119], [9.035, 2.334, 20.368], [5.139, 5.56, 17.036], [5.798, 3.453, 20.888], [4.876, 0.773, 24.927], [7.269, 6.03, 22.927], [6.021, 9.521, 24.508], [1.757, 8.379, 19.969], [3.643, 7.634, 21.326], [7.929, 8.929, 17.572], [0.772, 6.022, 24.5], [2.492, 2.527, 20.581], [3.641, 9.436, 20.402], [3.07, 0.71, 21.235], [3.435, 7.771, 23.395], [6.017, 6.022, 24.508], [3.208, 4.314, 21.258], [0.531, 2.547, 20.295], [8.682, 7.773, 23.409], [8.642, 2.021, 15.484], [7.267, 9.523, 22.923], [8.92, 6.026, 20.58], [4.552, 6.023, 23.108], [10.13, 4.275, 24.929], [5.834, 9.785, 17.266], [2.071, 7.774, 24.874], [7.078, 3.43, 13.732], [9.798, 6.025, 23.115], [6.008, 6.457, 18.526], [7.49, 9.47, 20.738], [7.168, 7.957, 19.34], [3.438, 4.272, 23.392], [9.8, 8.661, 18.243], [4.51, 2.414, 19.822], [2.024, 2.524, 22.91], [0.466, 6.199, 17.59], [2.071, 4.268, 24.867], [5.768, 0.912, 18.724], [3.44, 0.772, 23.393], [8.686, 4.273, 23.407], [10.131, 0.773, 24.927], [9.8, 2.525, 23.115], [0.776, 9.519, 24.5], [8.401, 5.41, 18.802], [8.688, 0.772, 23.404], [2.071, 0.769, 24.864], [7.585, 7.004, 16.972], [8.971, 5.494, 16.897], [2.022, 6.028, 22.914], [10.129, 7.77, 24.931], [7.273, 2.527, 22.921], [7.621, 10.462, 18.931], [6.388, 1.133, 14.596], [4.652, 7.791, 15.991], [2.56, 5.119, 16.038], [4.057, 9.046, 17.131], [0.656, 1.328, 16.258], [4.67, 9.673, 13.63], [3.275, 10.02, 15.706], [2.768, 7.388, 14.345], [0.966, 8.988, 18.516], [10.072, 6.128, 15.197], [4.954, 3.722, 15.231], [8.926, 0.363, 13.142], [8.553, 4.146, 21.267], [6.08, 2.055, 17.089], [0.073, 3.834, 17.213], [7.574, 4.225, 16.245], [1.659, 4.879, 17.543], [0.544, 1.878, 17.854], [6.509, 2.913, 15.502], [9.304, 1.942, 18.379], [4.493, 7.886, 18.689], [1.93, 9.556, 12.854], [8.144, 0.554, 14.648], [3.775, 5.573, 12.156], [0.677, 7.077, 14.17], [7.001, 2.368, 19.834], [3.821, 10.447, 18.58], [3.057, 9.159, 14.162], [2.682, 5.503, 18.914]]}, "structure_after_r2SCAN": {"cell_angstrom": [10.5, 10.5, 30.0], "elements": "O O O O Si O O Si Si Si O O Si O O O O Si Si O O O O O Si Si O Si O O O O O Si Si Si O Si Si Si Si O O O O O O Si O O O O O O O O O O Si Si Si O O Si O O Si O O O Si O O O O O Hf O O Hf O O O O Hf O O O O O O O Hf O Hf O Hf O O Hf O O Hf Hf Hf Hf O Hf Hf O O Hf O O Hf O O O O O O Hf Hf O Hf O O O O O Hf Hf Hf O O Hf O Hf O O Hf O O O O O O O W O O O O Ge O O O O O O O W W W O O O W O W O O Ge O", "tags": "101101000001100010010001011001010111111110001101100101011110111010010001211112222122122111112211122211121112211212122121211121121212222212211222111111111111111111111111111111", "positions_angstrom": [[1.983, 6.265, 10.476], [8.428, 9.501, 7.215], [1.405, 2.448, 9.244], [1.595, 5.574, 13.156], [6.46, 1.243, 5.739], [10.371, 7.368, 12.696], [7.334, 5.438, 5.456], [0.918, 10.482, 6.253], [5.293, 10.36, 7.983], [8.407, 6.592, 5.914], [3.147, 2.494, 5.822], [8.741, 5.261, 12.788], [6.931, 8.191, 10.981], [2.041, 4.934, 5.792], [6.105, 4.55, 7.705], [6.341, 0.931, 7.331], [5.463, 0.203, 9.524], [0.314, 2.493, 8.066], [7.405, 8.448, 7.911], [1.712, 9.656, 10.062], [0.814, 1.424, 6.975], [8.409, 8.034, 5.084], [5.873, 8.886, 7.522], [4.693, 5.36, 9.723], [0.693, 5.272, 6.66], [5.176, 10.199, 12.171], [5.445, 1.287, 11.834], [3.574, 0.929, 5.867], [9.287, 2.164, 8.459], [5.297, 2.816, 9.604], [3.861, 0.274, 7.343], [3.94, 9.761, 11.221], [2.281, 0.068, 5.355], [0.475, 9.429, 9.05], [2.312, 5.272, 11.748], [9.356, 6.391, 11.81], [6.276, 5.818, 14.056], [0.697, 6.48, 9.479], [9.144, 1.393, 9.895], [7.191, 4.847, 13.103], [2.402, 10.166, 11.42], [7.872, 6.982, 7.406], [10.147, 10.115, 5.304], [5.003, 0.852, 5.069], [6.601, 9.506, 11.833], [10.508, 7.93, 9.382], [0.218, 3.897, 7.324], [5.987, 1.531, 10.313], [2.107, 1.253, 11.528], [9.927, 5.966, 5.889], [1.153, 6.205, 7.887], [8.162, 7.408, 11.589], [7.592, 0.254, 5.078], [5.602, 7.28, 11.112], [3.555, 4.084, 7.832], [7.604, 1.508, 10.324], [0.95, 8.598, 14.968], [6.417, 4.805, 11.665], [1.212, 2.406, 10.856], [6.264, 4.364, 6.074], [5.181, 5.733, 11.194], [9.788, 10.427, 9.547], [10.026, 5.757, 10.448], [4.898, 4.13, 8.746], [10.108, 2.128, 11.011], [6.743, 2.852, 5.624], [3.355, 4.049, 6.207], [1.824, 3.783, 11.401], [0.94, 9.397, 7.457], [4.732, 4.597, 5.518], [8.635, 9.6, 5.606], [7.421, 8.544, 9.498], [4.758, 9.406, 23.185], [2.496, 8.438, 17.477], [1.308, 0.244, 18.796], [5.83, 9.996, 20.59], [2.5, 6.178, 20.8], [7.527, 0.66, 24.945], [2.23, 9.404, 22.979], [0.987, 2.407, 24.567], [7.527, 7.662, 24.957], [8.563, 9.546, 15.73], [7.527, 4.155, 24.951], [5.084, 4.16, 24.994], [4.721, 5.788, 15.316], [5.084, 7.654, 24.996], [4.763, 2.409, 23.18], [8.868, 7.75, 21.394], [8.916, 0.515, 21.356], [6.122, 5.081, 20.104], [0.601, 5.815, 20.527], [2.34, 2.956, 18.409], [6.232, 2.407, 24.574], [10.006, 9.406, 23.188], [9.246, 2.222, 20.437], [5.427, 5.508, 17.085], [5.966, 3.371, 20.948], [5.085, 0.659, 24.996], [7.478, 5.915, 22.996], [6.231, 9.406, 24.577], [1.991, 8.299, 20.026], [3.885, 7.536, 21.389], [8.182, 8.89, 17.598], [0.982, 5.907, 24.57], [2.709, 2.402, 20.654], [3.901, 9.342, 20.451], [3.306, 0.599, 21.309], [3.644, 7.657, 23.465], [6.227, 5.908, 24.577], [3.448, 4.196, 21.321], [0.748, 2.432, 20.342], [8.891, 7.658, 23.478], [8.902, 1.935, 15.452], [7.477, 9.408, 22.992], [9.195, 5.91, 20.663], [4.761, 5.909, 23.177], [10.34, 4.161, 24.998], [6.077, 9.752, 17.299], [2.28, 7.66, 24.943], [7.299, 3.392, 13.779], [10.007, 5.91, 23.184], [6.329, 6.36, 18.574], [7.73, 9.38, 20.785], [7.406, 7.926, 19.347], [3.647, 4.158, 23.462], [10.065, 8.671, 18.247], [4.716, 2.306, 19.874], [2.234, 2.409, 22.979], [0.72, 6.163, 17.68], [2.281, 4.154, 24.936], [6.013, 0.846, 18.774], [3.649, 0.657, 23.462], [8.895, 4.159, 23.477], [10.34, 0.658, 24.996], [10.01, 2.411, 23.184], [0.986, 9.404, 24.569], [8.617, 5.384, 18.87], [8.898, 0.658, 23.474], [2.28, 0.655, 24.933], [7.877, 6.954, 17.008], [9.234, 5.435, 16.954], [2.231, 5.913, 22.983], [10.338, 7.655, 25.001], [7.483, 2.413, 22.99], [7.869, 10.408, 18.993], [6.58, 1.083, 14.656], [4.911, 7.723, 16.014], [2.8, 5.083, 16.115], [4.328, 8.961, 17.172], [0.894, 1.302, 16.353], [4.735, 9.682, 13.629], [3.493, 9.944, 15.778], [2.98, 7.338, 14.331], [1.235, 8.947, 18.568], [10.322, 6.095, 15.261], [5.201, 3.662, 15.316], [9.044, 0.262, 13.1], [8.828, 4.04, 21.336], [6.368, 2.016, 17.163], [0.322, 3.8, 17.315], [7.855, 4.16, 16.291], [1.912, 4.843, 17.631], [0.78, 1.844, 17.95], [6.759, 2.858, 15.555], [9.529, 1.886, 18.447], [4.779, 7.794, 18.701], [2.027, 9.536, 12.885], [8.33, 0.486, 14.638], [3.89, 5.438, 12.133], [0.9, 7.036, 14.193], [7.207, 2.281, 19.944], [4.077, 10.355, 18.649], [3.146, 9.141, 14.217], [2.97, 5.456, 18.973]]}, "run_times": ["melt and quench of 2 cells with the learned potential PET-MAD, 64 runs (174 atoms): 2,269 to 6,109 s each on 4 vCPUs (AMD EPYC, Intel Xeon).", "r²SCAN relaxation, 127 runs (174 atoms): 127 to 1,361 s each on 16 vCPUs (AMD EPYC, Intel Xeon).", "HSE06 single point, 4 runs (174 atoms): 421 to 807 s each on 16 vCPUs (AMD EPYC, Intel Xeon)."]}